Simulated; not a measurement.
{"series": "Responses to fields and strains: GaN with 8 Be on cation sites and 8 X on cation sites, in a cell of 48 formula units, stress-free", "what_changes": "the element X", "about": "These values are gathered from the members' own records, and the series may have further members that aren't given here. A pair of members is compared in the methods that have both. The methods disagree on it if two put it in opposite orders, each by more than any stated margin, and it's otherwise too close to tell if one is within that margin. Signs are counted likewise. A percentage is null where the mean size is within the margin. Agreement between methods doesn't show that they're right.", "quantities": [{"quantity": "the wurtzite phase's static permittivity along c", "methods_and_checks": ["DFT, for one domain at 0 K, from structures that the learned potential PET-MAD proposed. Each functional has its own relaxations. Against measurements, the static permittivity of stress-free cells in r²SCAN+rVV10 had errors of +0 to +1% (2 values) in GaN."], "members": [{"member": "Ti", "r²SCAN+rVV10": 13.84, "r²SCAN": 13.94, "PBEsol": 14.79, "LDA": 14.4, "HSE06": 13.56}, {"member": "Zr", "r²SCAN+rVV10": 16.25, "r²SCAN": 16.15, "PBEsol": 17.4, "LDA": 17.28, "HSE06": 16.19}, {"member": "Hf", "r²SCAN+rVV10": 14.47, "r²SCAN": 14.49, "PBEsol": 15.42, "LDA": 15.04, "HSE06": 14.41}, {"member": "Si", "r²SCAN+rVV10": 10.83, "r²SCAN": 10.93, "PBEsol": 11.39, "LDA": 10.96, "HSE06": 10.68}, {"member": "Ge", "r²SCAN+rVV10": 10.94, "r²SCAN": 11.04, "PBEsol": 11.58, "LDA": 11.11, "HSE06": 10.71}, {"member": "Sn", "r²SCAN+rVV10": 11.92, "r²SCAN": 12.02, "PBEsol": 12.74, "LDA": 12.21, "HSE06": 11.52}], "agreement": {"margin": 0.05, "all methods": {"on_each_member's_sign": {"agree": 6, "disagree": 0}, "on_each_pair's_order": {"agree": 14, "disagree": 0, "too_close_to_tell": 1}}, "r²SCAN against r²SCAN+rVV10": {"on_each_member's_sign": {"agree": 6, "disagree": 0}, "on_each_pair's_order": {"agree": 15, "disagree": 0}, "mean_difference": 0.0533, "mean_absolute_difference_as_percent_of_the_mean_size": 0.7, "mean_absolute_difference_in_changes_between_members_as_percent_of_their_mean_size": 3.1}, "PBEsol against r²SCAN+rVV10": {"on_each_member's_sign": {"agree": 6, "disagree": 0}, "on_each_pair's_order": {"agree": 15, "disagree": 0}, "mean_difference": 0.845, "mean_absolute_difference_as_percent_of_the_mean_size": 6.5, "mean_absolute_difference_in_changes_between_members_as_percent_of_their_mean_size": 10.1}, "LDA against r²SCAN+rVV10": {"on_each_member's_sign": {"agree": 6, "disagree": 0}, "on_each_pair's_order": {"agree": 15, "disagree": 0}, "mean_difference": 0.458, "mean_absolute_difference_as_percent_of_the_mean_size": 3.5, "mean_absolute_difference_in_changes_between_members_as_percent_of_their_mean_size": 15.1}, "HSE06 against r²SCAN+rVV10": {"on_each_member's_sign": {"agree": 6, "disagree": 0}, "on_each_pair's_order": {"agree": 14, "disagree": 0, "too_close_to_tell": 1}, "mean_difference": -0.197, "mean_absolute_difference_as_percent_of_the_mean_size": 1.5, "mean_absolute_difference_in_changes_between_members_as_percent_of_their_mean_size": 6.2}}}, {"quantity": "the wurtzite phase's e33, in C/m²", "methods_and_checks": ["DFT, for one domain at 0 K, from structures that the learned potential PET-MAD proposed. Each functional has its own relaxations. This quantity wasn't checked against measurements in GaN."], "members": [{"member": "Ti", "r²SCAN+rVV10": 1.21, "r²SCAN": 1.11, "PBEsol": 1.26, "LDA": 1.4, "HSE06": 1.14}, {"member": "Zr", "r²SCAN+rVV10": 1.98, "r²SCAN": 1.87, "PBEsol": 2.09, "LDA": 2.23, "HSE06": 1.98}, {"member": "Hf", "r²SCAN+rVV10": 1.9, "r²SCAN": 1.8, "PBEsol": 1.96, "LDA": 2.07, "HSE06": 1.91}, {"member": "Si", "r²SCAN+rVV10": 0.64, "r²SCAN": 0.56, "PBEsol": 0.66, "LDA": 0.73, "HSE06": 0.62}, {"member": "Ge", "r²SCAN+rVV10": 0.61, "r²SCAN": 0.53, "PBEsol": 0.61, "LDA": 0.69, "HSE06": 0.6}, {"member": "Sn", "r²SCAN+rVV10": 0.88, "r²SCAN": 0.8, "PBEsol": 0.86, "LDA": 0.94, "HSE06": 0.84}], "agreement": {"margin": 0.015, "all methods": {"on_each_member's_sign": {"agree": 6, "disagree": 0}, "on_each_pair's_order": {"agree": 15, "disagree": 0}}, "r²SCAN against r²SCAN+rVV10": {"on_each_member's_sign": {"agree": 6, "disagree": 0}, "on_each_pair's_order": {"agree": 15, "disagree": 0}, "mean_difference": -0.0917, "mean_absolute_difference_as_percent_of_the_mean_size": 7.6, "mean_absolute_difference_in_changes_between_members_as_percent_of_their_mean_size": 2.1}, "PBEsol against r²SCAN+rVV10": {"on_each_member's_sign": {"agree": 6, "disagree": 0}, "on_each_pair's_order": {"agree": 15, "disagree": 0}, "mean_difference": 0.0367, "mean_absolute_difference_as_percent_of_the_mean_size": 3.6, "mean_absolute_difference_in_changes_between_members_as_percent_of_their_mean_size": 7.8}, "LDA against r²SCAN+rVV10": {"on_each_member's_sign": {"agree": 6, "disagree": 0}, "on_each_pair's_order": {"agree": 15, "disagree": 0}, "mean_difference": 0.14, "mean_absolute_difference_as_percent_of_the_mean_size": 11.6, "mean_absolute_difference_in_changes_between_members_as_percent_of_their_mean_size": 12.4}, "HSE06 against r²SCAN+rVV10": {"on_each_member's_sign": {"agree": 6, "disagree": 0}, "on_each_pair's_order": {"agree": 15, "disagree": 0}, "mean_difference": -0.0217, "mean_absolute_difference_as_percent_of_the_mean_size": 2.1, "mean_absolute_difference_in_changes_between_members_as_percent_of_their_mean_size": 4.8}}}, {"quantity": "the wurtzite phase's d33 with its plane clamped, in pm/V", "methods_and_checks": ["DFT, for one domain at 0 K, from structures that the learned potential PET-MAD proposed. Each functional has its own relaxations. This quantity wasn't checked against measurements in GaN."], "members": [{"member": "Ti", "r²SCAN+rVV10": 3.81, "r²SCAN": 3.51, "PBEsol": 4.2, "LDA": 4.46, "HSE06": 3.6}, {"member": "Zr", "r²SCAN+rVV10": 6.99, "r²SCAN": 6.66, "PBEsol": 7.84, "LDA": 7.88, "HSE06": 7.04}, {"member": "Hf", "r²SCAN+rVV10": 6.66, "r²SCAN": 6.34, "PBEsol": 7.28, "LDA": 7.26, "HSE06": 6.78}, {"member": "Si", "r²SCAN+rVV10": 1.54, "r²SCAN": 1.38, "PBEsol": 1.68, "LDA": 1.74, "HSE06": 1.51}, {"member": "Ge", "r²SCAN+rVV10": 1.51, "r²SCAN": 1.34, "PBEsol": 1.59, "LDA": 1.67, "HSE06": 1.49}, {"member": "Sn", "r²SCAN+rVV10": 2.46, "r²SCAN": 2.26, "PBEsol": 2.52, "LDA": 2.58, "HSE06": 2.35}], "agreement": {"margin": 0.05, "all methods": {"on_each_member's_sign": {"agree": 6, "disagree": 0}, "on_each_pair's_order": {"agree": 14, "disagree": 0, "too_close_to_tell": 1}}, "r²SCAN against r²SCAN+rVV10": {"on_each_member's_sign": {"agree": 6, "disagree": 0}, "on_each_pair's_order": {"agree": 14, "disagree": 0, "too_close_to_tell": 1}, "mean_difference": -0.247, "mean_absolute_difference_as_percent_of_the_mean_size": 6.4, "mean_absolute_difference_in_changes_between_members_as_percent_of_their_mean_size": 3.2}, "PBEsol against r²SCAN+rVV10": {"on_each_member's_sign": {"agree": 6, "disagree": 0}, "on_each_pair's_order": {"agree": 14, "disagree": 0, "too_close_to_tell": 1}, "mean_difference": 0.357, "mean_absolute_difference_as_percent_of_the_mean_size": 9.3, "mean_absolute_difference_in_changes_between_members_as_percent_of_their_mean_size": 13.2}, "LDA against r²SCAN+rVV10": {"on_each_member's_sign": {"agree": 6, "disagree": 0}, "on_each_pair's_order": {"agree": 14, "disagree": 0, "too_close_to_tell": 1}, "mean_difference": 0.437, "mean_absolute_difference_as_percent_of_the_mean_size": 11.4, "mean_absolute_difference_in_changes_between_members_as_percent_of_their_mean_size": 13.0}, "HSE06 against r²SCAN+rVV10": {"on_each_member's_sign": {"agree": 6, "disagree": 0}, "on_each_pair's_order": {"agree": 14, "disagree": 0, "too_close_to_tell": 1}, "mean_difference": -0.0333, "mean_absolute_difference_as_percent_of_the_mean_size": 2.4, "mean_absolute_difference_in_changes_between_members_as_percent_of_their_mean_size": 4.9}}}, {"quantity": "the wurtzite phase's thickness coupling kt², in %", "methods_and_checks": ["DFT, for one domain at 0 K, from structures that the learned potential PET-MAD proposed. Each functional has its own relaxations. This quantity wasn't checked against measurements in GaN."], "members": [{"member": "Ti", "r²SCAN+rVV10": 3.6, "r²SCAN": 3.0, "PBEsol": 3.9, "LDA": 4.7, "HSE06": 3.3}, {"member": "Zr", "r²SCAN+rVV10": 8.8, "r²SCAN": 8.0, "PBEsol": 9.6, "LDA": 10.3, "HSE06": 8.9}, {"member": "Hf", "r²SCAN+rVV10": 9.0, "r²SCAN": 8.2, "PBEsol": 9.4, "LDA": 10.1, "HSE06": 9.2}, {"member": "Si", "r²SCAN+rVV10": 1.0, "r²SCAN": 0.8, "PBEsol": 1.1, "LDA": 1.3, "HSE06": 1.0}, {"member": "Ge", "r²SCAN+rVV10": 0.9, "r²SCAN": 0.7, "PBEsol": 0.9, "LDA": 1.2, "HSE06": 0.9}, {"member": "Sn", "r²SCAN+rVV10": 2.0, "r²SCAN": 1.7, "PBEsol": 1.9, "LDA": 2.2, "HSE06": 1.9}], "agreement": {"margin": 0.15, "all methods": {"on_each_member's_sign": {"agree": 6, "disagree": 0}, "on_each_pair's_order": {"agree": 13, "disagree": 1, "too_close_to_tell": 1}}, "r²SCAN against r²SCAN+rVV10": {"on_each_member's_sign": {"agree": 6, "disagree": 0}, "on_each_pair's_order": {"agree": 14, "disagree": 0, "too_close_to_tell": 1}, "mean_difference": -0.483, "mean_absolute_difference_as_percent_of_the_mean_size": 11.5, "mean_absolute_difference_in_changes_between_members_as_percent_of_their_mean_size": 7.8}, "PBEsol against r²SCAN+rVV10": {"on_each_member's_sign": {"agree": 6, "disagree": 0}, "on_each_pair's_order": {"agree": 13, "disagree": 1, "too_close_to_tell": 1}, "mean_difference": 0.25, "mean_absolute_difference_as_percent_of_the_mean_size": 6.7, "mean_absolute_difference_in_changes_between_members_as_percent_of_their_mean_size": 9.0}, "LDA against r²SCAN+rVV10": {"on_each_member's_sign": {"agree": 6, "disagree": 0}, "on_each_pair's_order": {"agree": 13, "disagree": 1, "too_close_to_tell": 1}, "mean_difference": 0.75, "mean_absolute_difference_as_percent_of_the_mean_size": 17.8, "mean_absolute_difference_in_changes_between_members_as_percent_of_their_mean_size": 14.8}, "HSE06 against r²SCAN+rVV10": {"on_each_member's_sign": {"agree": 6, "disagree": 0}, "on_each_pair's_order": {"agree": 14, "disagree": 0, "too_close_to_tell": 1}, "mean_difference": -0.0167, "mean_absolute_difference_as_percent_of_the_mean_size": 2.8, "mean_absolute_difference_in_changes_between_members_as_percent_of_their_mean_size": 4.7}}}, {"quantity": "the wurtzite phase's C33, in GPa", "methods_and_checks": ["DFT, for one domain at 0 K, from structures that the learned potential PET-MAD proposed. Each functional has its own relaxations. Against measurements, the stiffness of stress-free cells in r²SCAN+rVV10 had errors of −2 to +5% (5 values) in GaN."], "members": [{"member": "Ti", "r²SCAN+rVV10": 317.0, "r²SCAN": 315.0, "PBEsol": 299.0, "LDA": 314.0, "HSE06": 316.0}, {"member": "Zr", "r²SCAN+rVV10": 283.0, "r²SCAN": 281.0, "PBEsol": 266.0, "LDA": 283.0, "HSE06": 281.0}, {"member": "Hf", "r²SCAN+rVV10": 285.0, "r²SCAN": 283.0, "PBEsol": 268.0, "LDA": 285.0, "HSE06": 282.0}, {"member": "Si", "r²SCAN+rVV10": 415.0, "r²SCAN": 408.0, "PBEsol": 394.0, "LDA": 421.0, "HSE06": 408.0}, {"member": "Ge", "r²SCAN+rVV10": 404.0, "r²SCAN": 398.0, "PBEsol": 383.0, "LDA": 409.0, "HSE06": 400.0}, {"member": "Sn", "r²SCAN+rVV10": 359.0, "r²SCAN": 354.0, "PBEsol": 342.0, "LDA": 365.0, "HSE06": 357.0}], "agreement": {"margin": 1.5, "all methods": {"on_each_member's_sign": {"agree": 6, "disagree": 0}, "on_each_pair's_order": {"agree": 14, "disagree": 0, "too_close_to_tell": 1}}, "r²SCAN against r²SCAN+rVV10": {"on_each_member's_sign": {"agree": 6, "disagree": 0}, "on_each_pair's_order": {"agree": 15, "disagree": 0}, "mean_difference": -4.0, "mean_absolute_difference_as_percent_of_the_mean_size": 1.2, "mean_absolute_difference_in_changes_between_members_as_percent_of_their_mean_size": 3.8}, "PBEsol against r²SCAN+rVV10": {"on_each_member's_sign": {"agree": 6, "disagree": 0}, "on_each_pair's_order": {"agree": 15, "disagree": 0}, "mean_difference": -18.5, "mean_absolute_difference_as_percent_of_the_mean_size": 5.4, "mean_absolute_difference_in_changes_between_members_as_percent_of_their_mean_size": 3.1}, "LDA against r²SCAN+rVV10": {"on_each_member's_sign": {"agree": 6, "disagree": 0}, "on_each_pair's_order": {"agree": 15, "disagree": 0}, "mean_difference": 2.33, "mean_absolute_difference_as_percent_of_the_mean_size": 1.0, "mean_absolute_difference_in_changes_between_members_as_percent_of_their_mean_size": 6.4}, "HSE06 against r²SCAN+rVV10": {"on_each_member's_sign": {"agree": 6, "disagree": 0}, "on_each_pair's_order": {"agree": 14, "disagree": 0, "too_close_to_tell": 1}, "mean_difference": -3.17, "mean_absolute_difference_as_percent_of_the_mean_size": 0.9, "mean_absolute_difference_in_changes_between_members_as_percent_of_their_mean_size": 3.5}}}]}